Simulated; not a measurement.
{"formula": "Sn", "space_group": "Fd-3m", "property": "surface energy and work function", "of": {"face": "(1 1 0)", "termination": "Sn, with Sn at 2.32 Å beneath it as cut"}, "method": {"name": "r²SCAN on a slab", "program": "dft", "known_error": "In our r²SCAN tests, work functions were 0.2 eV too low on average and up to 0.7 (37 faces of 16 crystals), and five elements' mean surface energies within 21% of measurement; compounds' are untested."}, "notes": ["The surface stress is rough: in our test on one face of a metal, it went from 0.8 to 1.9 N/m with the mesh and the thickness.", "The cut breaks 6.6 Sn–Sn (2.84 Å) bonds per nm², for the two new faces together.", "The slab is bare and stoichiometric. A learned potential (PET-OMat) chose its cut and starting positions, from which r²SCAN relaxed it. A reconstruction may have been missed, and no other thickness was tried.", "The values leave out spin–orbit coupling."], "caution": "The crystal's structure or ground state is in some doubt; see the notes after the results.", "structure": {"origin_choice": 2, "cell": {"a": 6.566}, "sites": [["Sn", "8a", 0.125, 0.125, 0.125]], "relaxed_in": "r²SCAN", "starting_structure": "a measured one from the Crystallography Open Database", "slab": {"atoms": 14, "thickness_A": 16.3, "surface_cell": {"a": 4.64, "b": 6.57, "gamma": 90.0}}}, "values": {"surface_energy_J_per_m2": 0.72, "work_function_eV": 4.41, "tensile_surface_stress_averaged_over_directions_N_per_m": 0.4, "outer_atoms_move_out_from_slab_middle_A": {"Sn": {"least": -0.6, "greatest": 0.38}}}, "measured": ["Measured on Sn (phase not stated): mean surface energy 0.685 J/m² (at high temperature, zero creep).", "Measured on Sn (I41/amd): mean surface energy 0.68 J/m² (at the melting point).", "Measured on Sn (I41/amd): mean surface energy 0.685 J/m² (solid-vapour, at the melting point).", "Measured on Sn (I41/amd): work function 4.28 eV (photoelectric).", "Measured on Sn (I41/amd): work function 4.4 eV (clean surface in vacuum).", "Measured on Sn (I41/amd): work function 4.43 eV (contact potential difference)."], "ground_state": {"method": "r²SCAN", "program": "dft", "energy_above_hull_meV_per_atom": 0, "magnetic_order": "none"}, "notes_on_the_results": {"notes": ["Another cut of this face gives 0.88 J/m².", "The remaining notes are on the crystal's structure and ground state.", "The ground state's bands, in r²SCAN, touch or overlap only slightly, and that functional can close a real gap."]}, "run_times": {"this_property": ["The learned potential PET-OMat, first guess at the structure, which DFT may not use (2 atoms): 8 s on 4 vCPUs (AMD EPYC).", "The learned potential PET-OMat, screening and relaxations of candidate slabs, 3 runs (at most 112 atoms): from 16 s (1 face) to 75 s (7 faces) on 16 vCPUs (AMD EPYC), summing to 2.1 min.", "r²SCAN relaxation in a fixed cell, 3 runs (cell with vacuum): from 1.8 min (14 atoms, 48 k-points, 4 steps) to 2.3 min (20 atoms, 32 k-points, 5 steps) on 16 vCPUs, summing to 6.2 min.", "r²SCAN relaxation in a fixed cell (8 atoms, 64 k-points, cell with vacuum, 4 steps): 44 s on 4 vCPUs (Intel Xeon).", "r²SCAN single point, 3 runs (cell with vacuum): from 36 s (14 atoms, 108 k-points) to 90 s (20 atoms, 72 k-points) on 16 vCPUs (Intel Xeon), summing to 2.8 min.", "r²SCAN single point, 4 runs: from 9 s (2 atoms, 2,592 k-points) to 71 s (4 atoms, 1,440 k-points) on 4 vCPUs, summing to 2.0 min.", "r²SCAN single point with band energies (20 atoms, 72 k-points, bands at 18 k-points, cell with vacuum): 95 s on 16 vCPUs (Intel Xeon).", "Together these used 3.6 vCPU-hours.", "These runs were for 4 cuts of its faces together."]}}